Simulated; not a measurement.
{"formula": "Er2HfS5", "space_group": "Pnma", "property": "point defect", "of": {"defect": "interstitial Er"}, "method": {"name": "HSE06 supercell at one k-point, with the atoms held where r²SCAN left them after a search in PBEsol, and corrected for its size, with the 4f electrons of Er held in the core, as many as Er³⁺ has", "program": "VASP 6.6.1, with our DFT code for the band gap and the permittivities, and pydefect 0.10.1 for the correction", "known_error": "This sort of defect wasn't checked systematically, but donors' levels deeper than 0.1 eV were 0.3 eV from measured ones on average, and anion vacancies' 0.5 eV; any level at which the 4f shell of Er gains or loses an electron is missing, and so is any charge that needs one."}, "notes": ["Charges from +3 to −1 were calculated, in a supercell of 64 atoms whose images lie 10.5 Å apart. There, at one mean-value k-point, away from Γ, VASP relaxed 14 defect structures with PBEsol, and then, with r²SCAN, the best at each charge that the defect held. A relaxation stops, often at its first step in the second functional, once it is predicted to gain under 4 meV more in the first or 8 meV in the second, and that gain is counted. One that runs out of steps may have up to 50 meV left. The size correction (after Kumagai and Oba) uses a static permittivity of 16.8 to 19.1 by axis.", "Each charge's spin was chosen at a k-point that splits degenerate levels, and in PBEsol unless another came close there, so a higher one may be the true one. Only its likeliest places were calculated, so a lower one may have been missed. Only the nearest neighbours are listed, so longer bonds may be left out.", "The remaining notes are on the crystal's structure and ground state.", "Er is calculated as trivalent, with its 4f electrons held in the core, so their moment and levels are left out. Its PAW file is pslibrary's, regenerated with an added f projector that was set by agreement with VASP.", "The gap in r²SCAN is typically 20 to 30% too narrow, by our tests.", "The ground state's values with spin–orbit coupling are our DFT code's without it, plus the changes that VASP finds in r²SCAN, since our DFT code can't add it with our PAW files that hold 4f electrons in the core."], "caution": "Some of these results are doubtful; see the notes after them.", "values": {"host_band_gap_eV": 2.08, "stable_charges": [3, 2, 1, 0], "transition_levels": [{"charges": "+3/+2", "above_valence_band_eV": 1.31, "below_conduction_band_eV": 0.77}, {"charges": "+2/+1", "above_valence_band_eV": null, "below_conduction_band_eV": null}, {"charges": "+1/0", "above_valence_band_eV": null, "below_conduction_band_eV": null}]}, "structure": {"cell": {"a": 11.498, "b": 7.657, "c": 7.207}, "sites": [["Er", "8d", 0.1793, 0.003, 0.0191], ["Hf", "4c", 0.4951, 0.25, 0.0757], ["S", "4c", 0.2078, 0.25, 0.3081], ["S", "4c", 0.3193, 0.25, 0.8299], ["S", "4c", 0.497, 0.25, 0.4485], ["S", "8d", 0.0956, 0.036, 0.6598]], "relaxed_in": "r²SCAN", "starting_structure": "a calculated one from the Materials Project"}, "ground_state": {"method": "r²SCAN", "program": "our DFT code", "energy_above_hull_meV_per_atom": 25, "magnetic_order_without_4f_moments": "none"}, "notes_on_the_results": {"notes": ["VASP then ran HSE06 on six of the defect's structures and on the perfect cell, with the atoms held. Those are the states that were stable in r²SCAN or might become so, and the hybrid hasn't tested any other charge. The valence-band top is the perfect cell's highest level, moved by r²SCAN's step from its k-point to the true top, and the gap of 2.1 eV is HSE06's by our DFT code. These values leave out spin–orbit coupling, which narrows the ground state's gap by 0.05 eV. The 4f electrons of Er are held in the core, so any band edge, level or trapping that they would bring is left out.", "A carrier is widely spread in the hybrid. In so small a cell its exchange with itself and the size correction then make its level too deep, so that isn't settled.", "As the Fermi level rises through the gap, the defect's charge goes from +3 to +2, then +1, then 0. (+3/+2) lies 1.31 eV above the valence-band top and 0.77 eV below the conduction-band bottom. (+2/+1) isn't settled, and came out 1.83 eV above the valence-band top and 0.25 eV below the conduction-band bottom. (+1/0) isn't settled, and came out 2.05 eV above the valence-band top and 0.03 eV below the conduction-band bottom. No negative state was found to be stable in the gap.", "Counting from the valence-band top, the study from r²SCAN's energies, in the same gap, has (+3/+2) at 1.28 eV; (+2/+1) unsettled at 1.99 eV; (+1/0) not settled. That study's energy at a charge of +2 isn't plain r²SCAN's, whose self-interaction tends to spread a carrier. The trapped electron's energy is taken from its orbital, as calculated in the same structure without that carrier. Not all of that study's levels are settled.", "At a charge of +3, it has 5 S at 2.35 to 2.74 Å, and one Er atom has moved 0.7 Å away from it. At a charge of +2, with one unpaired electron and 77% of the atoms' spin on two Er and one Hf, it has 6 S at 2.39 to 2.85 Å and 1 Er at 2.89 Å. At a charge of +1, with two unpaired electrons and 55% of the atoms' spin on two Er and one Hf, it has 6 S at 2.41 to 2.83 Å and 1 Er at 2.89 Å. At a charge of 0, with three unpaired electrons and 56% of the atoms' spin on two Er and one Hf, it has 6 S at 2.42 to 2.81 Å and 1 Er at 2.86 Å.", "At a charge of +1 and 0 a carrier has a wide orbital, which in so small a cell gains up to 0.10 eV too much by exchange with itself, so it may be bound that much less. With self-interaction taken out, the study in r²SCAN traps an electron 0.80 eV from the conduction-band bottom, at a charge of +2. Methods can differ by half an eV or more on such a carrier, even on one structure.", "These further numbers aren't settled. Another state at a charge of 0 isn't counted, since some of the charge is in a band. If it is counted, then by HSE06's own states, at +3, +2, +1 and 0, (+1/0) lies 0.11 eV below the conduction-band bottom. The energy of so spread an electron depends on the cell. At its one k-point, the perfect crystal's lowest empty level lies 0.19 eV above the conduction-band bottom, and the electron gains up to 0.10 eV by exchange with itself."]}, "run_times": {"this_property": ["Our DFT code, r²SCAN single point (32 atoms, 18 k-points): 33 s on 4 vCPUs (Intel Xeon).", "Our DFT code, HSE06 single point (32 atoms, 18 k-points): 3.0 min on 32 vCPUs (Intel Xeon).", "Our DFT code, r²SCAN single point with band energies (32 atoms, 32 k-points, bands at 4 k-points): 16 s on 16 vCPUs (AMD EPYC).", "Our DFT code, r²SCAN DFPT Γ-point phonons, permittivity and Born charges with their ground state (32 atoms, 24 k-points, 144-point k-mesh for the field's response in a reduced basis): 31 min on 16 vCPUs (AMD EPYC).", "pydefect, finite-size charge corrections, 26 runs: 2 to 8 s each on 4 vCPUs (AMD EPYC), summing to 86 s.", "Its runs, timed or not, include those on the perfect crystal, and the semilocal search for the defect's structures."]}}